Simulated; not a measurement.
{"formula": "ZrVBr6", "space_group": "P-31m", "property": "relaxed structure and formation energy", "method": {"name": "r²SCAN+U+rVV10 (U = 1 eV on V)", "program": "dft", "known_error": "On oxides and halides with a U in our tests, it missed measured formation enthalpies by 0.03 eV per atom and volumes by 2% on average. Its competing phases and elements may have used any of our builds. Put on one zero, their energies agreed within 0.13 meV per atom in nine of ten, but about one magnetic run in fifty ended in another state."}, "notes": ["A learned potential took the relaxation's first steps, and DFT finished it. No distortion of lower symmetry was looked for, except any that an order of spins or orbitals brings, so the crystal may be unstable against one.", "The hull is built from a list of measured and predicted phases of these elements, in the same method. Most of those were relaxed by a learned potential and then loosely by DFT, which in a few left the potential's cell as it was.", "The energies of the metals with a U, and of O₂, F₂ and Cl₂, each have a shift that is fitted to measured formation enthalpies.", "Our list of phases has no other structure of this formula, so none was compared.", "Its gap is called direct or indirect in the zone of the magnetic cell, which is twice as large as the crystal's primitive cell and folds its bands.", "In our tests on five chlorides and bromides, the gap in r²SCAN with a U was up to 1.5 eV too narrow.", "r²SCAN+U+rVV10 can choose the wrong magnetic order, or give one to a crystal that really has none."], "structure": {"cell": {"a": 6.601, "c": 6.391}, "sites": [["Zr", "1a", 0, 0, 0], ["V", "1b", 0, 0, 0.5], ["Br", "6k", 0.317, 0, 0.251]], "relaxed_in": "r²SCAN+U+rVV10 (U = 1 eV on V)", "before_relaxation": {"source": "a calculated one from the Open Quantum Materials Database", "space_group": "P-31m", "cell": {"a": 6.821, "c": 6.363}, "sites": [["Zr", "1a", 0, 0, 0], ["V", "1b", 0, 0, 0.5], ["Br", "6k", 0.3074, 0, 0.2571]]}}, "values": {"formation_energy_eV_per_atom": -1.425, "energy_above_hull_meV_per_atom": 17, "band_gap_eV": 1.73, "gap_is_direct": false, "least_direct_gap_eV": 1.77, "density_g_per_cm3": 4.28, "volume_Å3_per_atom": 30.15, "magnetic_order": "antiferromagnetic", "kind_of_order_is_decided_in_this_method": true, "net_moment_μB_per_formula_unit": 0.0, "dimensions_of_bonding": 1, "is_polar": false, "nearest_neighbours_Å": {"V–Br": 2.63, "Zr–Br": 2.64}, "neighbours": {"Zr": "6 Br at 2.64 Å and 2 V at 3.20 Å [ZrBr₆ octahedron, angles 87 to 93°]", "V": "6 Br at 2.63 Å and 2 Zr at 3.20 Å [VBr₆ octahedron]", "Br": "1 V at 2.63 Å and 1 Zr at 2.64 Å (V–Br–Zr 75°)"}, "lowest_mixture_of_other_formulas": [{"formula": "ZrBr4", "space_group": "P2/c", "share_of_atoms": 0.625, "formation_energy_eV_per_atom": -1.582, "structure_is_by_analogy": true}, {"formula": "VBr2", "space_group": "P-3m1", "share_of_atoms": 0.375, "formation_energy_eV_per_atom": -1.209, "structure_is_from": "the Materials Project"}], "energy_above_that_mixture_meV_per_atom": 17}, "notes_on_the_results": {"notes": ["Through its 6 Br, Zr shares faces with 2 V. Through its 6 Br, V shares faces with 2 Zr.", "The strongest bonds, judged by their lengths, form chains, and the shortest contact between those is Br–Br at 3.91 Å.", "The formation energy is relative to ω-Zr (not its usual form), V's fitted energy and solid Br₂.", "Occupations of the d shells' natural orbitals, out of 1 for each spin, with U = 1 eV on V: V, majority 0.99 × 2, 0.86, 0.19 × 2 and minority 0.15 × 2, 0.05, 0.04 × 2."]}, "run_times": {"relaxation_and_ground_state": ["The learned potential PET-OMat, first guess at the structure, which DFT may not use (8 atoms): 11 s on 4 vCPUs (AMD EPYC).", "r²SCAN+U+rVV10 single point, 3 runs (spin-polarised): from 8 s (8 atoms, 4×4×4 k-mesh, light settings) to 13 s (16 atoms, 32 k-points, light settings) on 4 vCPUs (AMD EPYC), summing to 30 s.", "r²SCAN+U+rVV10 single point, 2 runs (16 atoms, 32 k-points, spin-polarised, light settings): 9 to 10 s each on 16 vCPUs (Intel Xeon).", "r²SCAN+U+rVV10 relaxation, 4 runs (spin-polarised): from 6 s (8 atoms, 4×4×4 k-mesh, 8 steps) to 38 s (16 atoms, 96 k-points, 6 steps) on 16 vCPUs, summing to 62 s.", "r²SCAN+U+rVV10 single point (8 atoms, 4×4×4 k-mesh, light settings): 15 s on 4 vCPUs (AMD EPYC).", "r²SCAN+U+rVV10 single point with band energies, 4 runs (16 atoms, 96 k-points, spin-polarised): from 21 s (bands at 26 k-points) to 28 s (bands at 41 k-points) on 16 vCPUs (Intel Xeon), summing to 1.8 min.", "Together these used 53 vCPU-minutes."]}}